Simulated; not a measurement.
{"reaction": "PH2(NiPr2) → PH + HNiPr2", "what": "Reductive elimination of H–NiPr2 from (diisopropylamino)phosphine, in the gas", "ligands": {"NiPr2": "diisopropylamido"}, "about": "Each species is calculated as one uncharged molecule in vacuum, in its lowest form found, whatever its form in a real solid, liquid or vapour. Molecules are chosen to fill series, and some have never been made.", "series": ["Reductive elimination of H–NiPr2 from MH2(NiPr2), in the gas", "Reductive elimination of H–X from PH2X, in the gas"], "method": {"program": "The DFT code, in Gaussian basis sets, with all electrons and scalar relativity (X2C).", "structures": "Shapes, conformers and spins were searched with the learned potential OrbMol-v2. The lowest few of each spin were then relaxed in PBE0-D3(BJ), which also gave the harmonic vibrations. That used x2c-TZVPPall on C and H, and the energies' basis on other atoms.", "energies": "Single points on those structures, each with a search for lower electronic states, in x2c-TZVPPall (quadruple zeta from K on) with added diffuse functions, and with no counterpoise correction. Open shells are unrestricted, and so is a singlet where that lowers it. Each species has the spin that is lowest in ωB97M-V, which is the main method. ωB97M(2) is a double hybrid.", "CCSD(T)": "On restricted Hartree–Fock orbitals, in x2c-TZVPPall, plus MP2's change on going to x2c-QZVPPall with added diffuse functions. Hf to Hg instead have cc-pwCVTZ-PP and cc-pwCVQZ-PP, with core potentials. The valence is correlated, with any shells just under it, and the rest is frozen. It isn't extrapolated to a complete basis.", "thermal_terms": "An ideal gas at 1 bar, of rigid rotors with PBE0-D3(BJ)'s unscaled harmonic vibrations. The entropy of modes under about 100 cm⁻¹ is damped by Grimme's formula. Only one conformer counts, so entropies and free energies of floppy molecules are rough. All the methods share these terms, and the spin–orbit shift.", "charges_and_bond_orders": "Intrinsic charges and spin populations come from the DFT code's own form of intrinsic atomic orbitals, and bond orders are Wiberg–Mayer indices in similar orbitals.", "spin_orbit_coupling": "Only degenerate radicals' first-order lowering is counted, from their PBE0 orbitals, or for a free atom from the DFT code's built-in PBE atom."}, "check_against_measurements": "This reaction counts as unchecked, as the check had too few cases like it. On 16 measured enthalpies of reductive elimination (of H2, CH4, SiH4 or a halogen, mostly from groups 13 and 14), ωB97M-V is off by a mean of 11 kJ/mol (3.7%), and passes the marks that were set beforehand.", "check_of_the_search": "Of 139 random reactions that were searched again, with 2.5 times the effort and other random starts, 0 of 263 species and 2 of 32 saddles came out over 4 kJ/mol lower. The largest fall in a barrier was 41 kJ/mol (13%). The reaction enthalpies moved by a mean of 0.1 kJ/mol (0.04%). That leaves out 1 whose repeat hadn't ended.", "products_less_reactants": {"enthalpy_at_298_K_kJ_per_mol": {"ωB97M-V": 206.8, "PBE0-D3(BJ)": 197.1, "r²SCAN-D4": 188.4, "ωB97M(2)": 200.3, "CCSD(T)": 189.9}, "agreement": "The 5 values agree on its sign. They span 18 kJ/mol, or 9% of ωB97M-V's.", "its_parts_kJ_per_mol": {"ωB97M-V electronic energy": 209.5, "spin–orbit shift": 0.0, "PBE0-D3(BJ) zero-point energy": -6.1, "heating to 298 K": 3.4}, "PBE0-D3(BJ)_entropy_at_298_K_J_per_mol_K": 159, "ωB97M-V_Gibbs_energy_at_1_bar_kJ_per_mol": {"298 K": 159, "500 K": 126, "700 K": 93}, "D3(BJ)_dispersion's_part_of_PBE0's_value_kJ_per_mol": 15.7}, "barrier": {"path": "One step, in the reactant's spin, in which a hydrogen moves from the centre to the ligand, which leaves. No other mechanism was searched, and one may be faster. No saddle in the product's spin was searched, nor the crossing to it, so the real rate may be higher or lower by powers of ten.", "search": "It's the lowest found in 32 tries with the learned potential OrbMol-v2, refined in PBE0-D3(BJ). Only the potential's own saddle, which lies close by, was followed downhill to both sides.", "check_against_measurements": "This reaction counts as unchecked, as the check had too few cases like it. A check on 9 measured activation energies (of β-hydride elimination from alkyls of B, Al and Ga, and of the decay of SiH4, Si2H6 and GeH4) missed its marks, as only 5 gave a saddle in PBE0. With ωB97M-V added for such saddles, 9 of the same cases give one, and ωB97M-V is off by a mean of 10 kJ/mol (6.3%), and most on Si2H6, whose saddle lies under its products. Its changes between like molecules are 83% off, and too few are clear for a verdict.", "notes": ["The saddle is a singlet, and leads to products of that spin or to their complex. Reaching the triplet product needs a change of spin, and a saddle in that spin may lie lower."], "from_the_separate_reactants_to_the_saddle_without_tunnelling": {"enthalpy_at_298_K_kJ_per_mol": {"ωB97M-V": 215.0, "PBE0-D3(BJ)": 206.0, "r²SCAN-D4": 198.5, "ωB97M(2)": 213.1, "CCSD(T)": 210.3}, "agreement": "The 5 values agree on its sign. They span 16 kJ/mol, or 8% of ωB97M-V's.", "its_parts_kJ_per_mol": {"ωB97M-V electronic energy": 223.0, "spin–orbit shift": 0.0, "PBE0-D3(BJ) zero-point energy": -7.2, "heating to 298 K": -0.9}, "PBE0-D3(BJ)_entropy_at_298_K_J_per_mol_K": -2, "ωB97M-V_Gibbs_energy_at_1_bar_kJ_per_mol": {"298 K": 216, "500 K": 215, "700 K": 215}, "D3(BJ)_dispersion's_part_of_PBE0's_value_kJ_per_mol": -0.8}, "saddle_in_PBE0-D3(BJ)": {"imaginary_wavenumber_cm⁻¹": 1528, "breaking": [{"bond": "P–H", "length_Å": 1.567, "order": 0.56}, {"bond": "P–N", "length_Å": 1.898, "order": 0.9}], "forming": [{"bond": "N–H", "length_Å": 1.322, "order": 0.37}], "moving_hydrogen's_intrinsic_charge_e": 0.21, "centre's_intrinsic_charge_e": -0.1, "atoms_Å": "P 0.000 0.000 0.000; H -1.268 0.363 -0.846; H 0.735 0.430 -1.138; C -0.674 -0.742 -3.432; C -0.815 -1.683 -2.247; C 0.458 -2.482 -2.020; N -1.261 -0.941 -1.063; C -2.270 -1.541 -0.191; C -3.606 -1.682 -0.902; C -1.821 -2.847 0.446; H -1.607 -0.208 -3.616; H -0.411 -1.302 -4.331; H 0.113 -0.006 -3.255; H -1.623 -2.386 -2.476; H 0.352 -3.197 -1.205; H 0.714 -3.032 -2.927; H 1.293 -1.821 -1.778; H -2.398 -0.806 0.615; H -3.919 -0.730 -1.333; H -3.566 -2.425 -1.701; H -4.371 -2.008 -0.195; H -2.534 -3.158 1.211; H -0.844 -2.733 0.919; H -1.761 -3.648 -0.294"}}, "rates": {"method": "Transition-state theory for this one path, with no tunnelling or recrossing. It's capped where the step or its reverse would outrun the collisions of hard spheres 5 Å across. No saddle in the product's spin was searched, nor the crossing to it, so the real rate may be higher or lower by powers of ten. It's the forward rate alone, in the high-pressure limit, so a small molecule at a reactor's pressure can be far slower, and a surface far faster. The rates aren't checked against measurements, and an error of 10 kJ/mol changes one 8-fold at 300 °C. The methods share their entropies, whose error can be tenfold too, and isn't in the spread.", "200 °C": {"log10_of_the_rate_per_s": {"ωB97M-V": -10.8, "PBE0-D3(BJ)": -9.8, "r²SCAN-D4": -9.0, "ωB97M(2)": -10.6, "CCSD(T)": -10.3}, "spread_across_methods_in_powers_of_ten": 1.8, "in_ωB97M-V": {"set_by": "the saddle", "ΔH_kJ_per_mol": 215, "log10_of_the_prefactor_of_exp(−ΔH/RT)_per_s": 12.9}}, "300 °C": {"log10_of_the_rate_per_s": {"ωB97M-V": -6.5, "PBE0-D3(BJ)": -5.7, "r²SCAN-D4": -5.0, "ωB97M(2)": -6.4, "CCSD(T)": -6.1}, "spread_across_methods_in_powers_of_ten": 1.5, "in_ωB97M-V": {"set_by": "the saddle", "ΔH_kJ_per_mol": 214, "log10_of_the_prefactor_of_exp(−ΔH/RT)_per_s": 13.0}}, "400 °C": {"log10_of_the_rate_per_s": {"ωB97M-V": -3.5, "PBE0-D3(BJ)": -2.8, "r²SCAN-D4": -2.3, "ωB97M(2)": -3.4, "CCSD(T)": -3.2}, "spread_across_methods_in_powers_of_ten": 1.3, "in_ωB97M-V": {"set_by": "the saddle", "ΔH_kJ_per_mol": 214, "log10_of_the_prefactor_of_exp(−ΔH/RT)_per_s": 13.0}}}, "species": [{"species": "PH2(NiPr2)", "name": "(diisopropylamino)phosphine", "formula": "C6H16NP", "spin": "singlet", "starts_relaxed": {"by the learned potential": 32, "by DFT, until clearly higher": 3}, "in_PBE0-D3(BJ)": {"bonds_to_the_centre": [{"ligand": "H", "count": 2, "distances_Å": {"P–H": 1.427}, "bond_order": 0.93, "relaxed_force_constant_N_per_m": 293, "ligand's_intrinsic_charge_e": -0.05}, {"ligand": "NiPr2", "count": 1, "distances_Å": {"P–N": 1.684}, "bond_order": 0.98, "relaxed_force_constant_N_per_m": 439, "ligand's_intrinsic_charge_e": -0.25}], "angles_degrees": {"H–P–H": [92], "H–P–N": [103]}, "centre's_charge_e": {"intrinsic": 0.35, "Bader": 1.77}, "dipole_moment_D": 1.57, "highest_filled_level_eV": -6.32, "orbital_gap_eV": 6.08, "zero_point_energy_kJ_per_mol": 559.8, "entropy_at_298_K_J_per_mol_K": 425, "strongest_harmonic_infrared_bands_[cm⁻¹,km/mol]": [[1148, 63], [1242, 92], [2330, 103], [2340, 115], [3130, 146]], "atoms_Å": "P 0.000 0.000 0.000; H 0.069 0.837 -1.154; H 1.385 -0.326 -0.093; C -0.584 -1.235 -3.059; C -0.376 -2.089 -1.817; C 1.036 -2.651 -1.762; N -0.746 -1.390 -0.588; C -1.866 -1.925 0.184; C -3.178 -1.879 -0.590; C -1.582 -3.321 0.723; H -1.609 -0.863 -3.108; H -0.384 -1.817 -3.961; H 0.090 -0.376 -3.063; H -1.058 -2.940 -1.893; H 1.168 -3.287 -0.886; H 1.245 -3.244 -2.655; H 1.777 -1.851 -1.717; H -1.968 -1.256 1.043; H -3.395 -0.862 -0.918; H -3.148 -2.523 -1.472; H -4.003 -2.223 0.037; H -2.408 -3.664 1.350; H -0.671 -3.323 1.323; H -1.461 -4.048 -0.084"}}, {"species": "PH", "name": "phosphorus monohydride", "formula": "HP", "spin": "triplet", "⟨S²⟩_in_ωB97M-V": 2.004, "spins_tried": ["singlet", "triplet"], "starts_relaxed": {"by the learned potential": 18, "by DFT, until clearly higher": 2}, "in_PBE0-D3(BJ)": {"bonds_to_the_centre": [{"ligand": "H", "count": 1, "distances_Å": {"P–H": 1.427}, "bond_order": 1.0, "relaxed_force_constant_N_per_m": 323, "ligand's_intrinsic_charge_e": 0.02}], "centre's_charge_e": {"intrinsic": -0.02, "Bader": 0.52}, "centre's_intrinsic_spin_population": 2.04, "dipole_moment_D": 0.44, "highest_filled_level_eV": -7.4, "orbital_gap_eV": 4.52, "zero_point_energy_kJ_per_mol": 14.2, "entropy_at_298_K_J_per_mol_K": 196, "strongest_harmonic_infrared_bands_[cm⁻¹,km/mol]": [[2372, 63]], "atoms_Å": "P 0.000 0.000 0.000; H -0.622 0.498 1.184"}}, {"species": "HNiPr2", "name": "diisopropylamine", "formula": "C6H15N", "smiles": "CC(C)NC(C)C", "spin": "singlet"}], "run_times": ["search over shapes, conformers and spins, with the learned potential OrbMol-v2, 3 runs (2 to 24 atoms): 26 to 94 s each on 4 vCPUs (AMD EPYC).", "PBE0-D3(BJ) relaxations and vibrations, in the DFT code, 2 runs (22 to 24 atoms): 46 to 178 s each on 8 vCPUs (AMD EPYC).", "single points in four functionals, with PBE0's charges and bond orders, in the DFT code, 3 runs (22 to 24 atoms): 59 to 278 s each on 8 vCPUs (AMD EPYC, Intel Xeon).", "PBE0-D3(BJ) relaxations and vibrations, in the DFT code (2 atoms): 7 s on 4 vCPUs (AMD EPYC).", "single points in four functionals, with PBE0's charges and bond orders, in the DFT code (2 atoms): 8 s on 4 vCPUs (AMD EPYC).", "CCSD(T) in a triple-zeta basis, and MP2 in a quadruple-zeta one, in the DFT code, 2 runs (24 atoms): 393 to 497 s each on 32 vCPUs (AMD EPYC, Intel Xeon).", "CCSD(T) in a triple-zeta basis, and MP2 in a quadruple-zeta one, in the DFT code (2 atoms): 4 s on 4 vCPUs (AMD EPYC).", "CCSD(T) in a triple-zeta basis, and MP2 in a quadruple-zeta one, in the DFT code (22 atoms): 198 s on 16 vCPUs (AMD EPYC).", "search for the saddle point, with the learned potential OrbMol-v2 (24 atoms): 501 s on 4 vCPUs (AMD EPYC).", "PBE0-D3(BJ) saddle search and vibrations, in the DFT code (24 atoms): 159 s on 8 vCPUs (AMD EPYC)."]}